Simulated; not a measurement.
{"formula": "CsIrTaO6", "space_group": "Imma", "property": "relaxed structure and formation energy", "method": {"name": "r²SCAN", "program": "dft", "known_error": "On oxides and halides in our tests, it missed measured formation enthalpies by 0.07 eV per atom and volumes by 1% on average. Its competing phases and elements may have used any of our builds. Put on one zero, their energies agreed within 0.13 meV per atom in nine of ten, but about one magnetic run in fifty ended in another state."}, "notes": ["A learned potential took the relaxation's first steps, and DFT finished it. No distortion of lower symmetry was looked for, except any that an order of spins or orbitals brings, so the crystal may be unstable against one.", "The values with spin–orbit coupling rest on a further run, with no atom moved and the spins started along c. All the others leave it out.", "The hull is built from a list of measured and predicted phases of these elements, in the same method. Most of those were relaxed by a learned potential and then loosely by DFT, which in a few left the potential's cell as it was.", "In our tests the cohesive energies of 22 transition metals missed by 0.4 eV per atom on average, and a compound carries its elements' errors in proportion.", "A label such as O1 counts that element's sites, in the structure's order.", "The formation energy is relative to bcc Cs, fcc Ir, bcc Ta and O₂ molecules.", "Our list of phases has no other structure of this formula, so none was compared.", "Its gap is called direct or indirect in the zone of the magnetic cell, which is twice as large as the crystal's primitive cell and folds its bands.", "Its band edges weren't searched for again with spin–orbit coupling, so its gap with that may be too wide. Its two gaps alone don't show whether spin–orbit coupling has inverted the bands.", "The magnetic orders were compared without spin–orbit coupling, which is strong on Ir, and can change which is lowest.", "r²SCAN can choose the wrong magnetic order, or give one to a crystal that really has none."], "caution": "Some of these results are doubtful; see the notes after them.", "values": {"formation_energy_eV_per_atom": -1.926, "energy_above_hull_meV_per_atom": 12, "cohesive_energy_eV_per_atom": 5.57, "band_gap_eV": 0.38, "gap_is_direct": true, "least_direct_gap_eV": 0.38, "density_g_per_cm3": 7.23, "volume_Å3_per_atom": 15.36, "magnetic_order": "antiferromagnetic", "kind_of_order_is_decided_in_this_method": true, "net_moment_μB_per_formula_unit": 0.0, "formation_energy_with_spin_orbit_eV_per_atom": -1.936, "band_gap_with_spin_orbit_eV": 0.34, "dimensions_of_bonding": 3, "is_polar": false, "nearest_neighbours_Å": {"Ir–O": 1.91, "Ta–O": 1.96, "Cs–O": 3.22}, "neighbours": {"Cs": "18 O (6 at 3.22 to 3.25 and 12 at 3.67 to 3.74 Å)", "Ir": "6 O (4 at 1.91 and 2 at 1.92 Å) [IrO₆ octahedron]", "Ta": "6 O (2 at 1.96 and 4 at 1.98 Å) [TaO₆ octahedron]", "O1": "2 Ir at 1.92 Å (140° apart) and 1 Cs at 3.25 Å", "O2": "2 Ta at 1.96 Å (140° apart) and 3 Cs (1 at 3.22 and 2 at 3.67 Å)", "O3": "1 Ir at 1.91 Å, 1 Ta at 1.98 Å (Ir–O–Ta 141°) and 3 Cs (1 at 3.23, 1 at 3.70 and 1 at 3.74 Å)"}, "shortest_distances_of_other_pairs_Å": {"Ir–Ir": 3.61, "Ir–Ta": 3.66, "Ta–Ta": 3.69}, "lowest_mixture_of_other_formulas": [{"formula": "Cs3Ta5O14", "space_group": "Pbam", "share_of_atoms": 0.489, "formation_energy_eV_per_atom": -2.985, "structure_is_from": "the Materials Project"}, {"formula": "CsIr2O6", "space_group": "Fd-3m", "share_of_atoms": 0.4, "formation_energy_eV_per_atom": -1.035, "structure_is_from": "Alexandria"}, {"formula": "IrO2", "space_group": "P4_2/mnm", "share_of_atoms": 0.067, "formation_energy_eV_per_atom": -0.949, "structure_is_from": "the Materials Project"}, {"formula": "O2", "space_group": "C2/m", "share_of_atoms": 0.044, "formation_energy_eV_per_atom": -0.028, "structure_is_from": "the Materials Project"}], "energy_above_that_mixture_meV_per_atom": 12}, "structure": {"cell": {"a": 7.219, "b": 7.378, "c": 10.382}, "sites": [["Cs", "4e", 0, 0.25, 0.6264], ["Ir", "4c", 0.25, 0.25, 0.25], ["Ta", "4a", 0, 0, 0], ["O", "4e", 0, 0.25, 0.3133], ["O", "4e", 0, 0.25, 0.9362], ["O", "16j", 0.1923, 0.067, 0.1268]], "relaxed_in": "r²SCAN", "before_relaxation": {"source": "a calculated one from the Alexandria database", "space_group": "Imma", "cell": {"a": 7.312, "b": 7.466, "c": 10.503}, "sites": [["Cs", "4e", 0, 0.25, 0.6277], ["Ir", "4c", 0.25, 0.25, 0.25], ["Ta", "4a", 0, 0, 0], ["O", "4e", 0, 0.25, 0.3172], ["O", "4e", 0, 0.25, 0.9369], ["O", "16j", 0.1901, 0.0666, 0.1272]]}}, "notes_on_the_results": {"notes": ["Through its 6 O, Ir shares corners with 2 Ir (Ir–O–Ir 140°) and 4 Ta. Through its 6 O, Ta shares corners with 4 Ir and 2 Ta (Ta–O–Ta 140°). That count leaves out Cs.", "In its magnetic order, a distortion shifts atoms by up to 0.05 Å, which is averaged out in the structure that is given. Before that averaging, Ir has 6 O (2 at 1.89, 1 at 1.91 and 3 at 1.93 Å).", "Without a U, the gap in r²SCAN of a compound with moments on an open d shell can be several times too narrow."]}, "run_times": {"relaxation_and_ground_state": ["The learned potential PET-MAD, first guess at the structure, which DFT may not use (18 atoms): 11 s on 4 vCPUs (AMD EPYC).", "r²SCAN single point, 2 runs (18 atoms): 17 s (45 k-points, spin-polarised) and 25 s (5×5×5 k-mesh, light settings) on 4 vCPUs (Intel Xeon).", "r²SCAN single point, 14 runs (spin-polarised): from 10 s (18 atoms, 5×5×5 k-mesh, light settings) to 79 s (36 atoms, 192 k-points) on 16 vCPUs, summing to 7.6 min.", "r²SCAN relaxation, 5 runs (spin-polarised): from 21 s (18 atoms, 144 k-points, 6 steps) to 3.5 min (36 atoms, 75 k-points, 7 steps) on 16 vCPUs (Intel Xeon), summing to 10 min.", "r²SCAN single point with band energies, 3 runs (36 atoms, spin-polarised): from 45 s (24 k-points, bands at 12 k-points) to 6.2 min (192 k-points, bands at 91 k-points) on 16 vCPUs (Intel Xeon), summing to 9.7 min.", "r²SCAN+SOC single point with band energies (36 atoms, 24 k-points, bands at 12 k-points): 2.7 min on 16 vCPUs (Intel Xeon).", "Together these used 8.1 vCPU-hours."]}}